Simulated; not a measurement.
{"series": "V in the voids of amorphous Ta–N", "what_changes": "the share of N", "about": "These values are gathered from the members' own records, and the series may have further members that aren't given here. A pair of members is compared in the methods that have both. The methods disagree on it if two put it in opposite orders, each by more than any stated margin, and it's otherwise too close to tell if one is within that margin. Signs are counted likewise. A percentage is null where the mean size is within the margin. Agreement between methods doesn't show that they're right.", "quantities": [{"quantity": "the mean solution energy of an extra atom that was put into a void, against its element, in eV", "methods_and_checks": ["Plane-wave PAW DFT, on paths that a learned potential proposed, in cells of 100 to 120 atoms that learned potentials quenched. The other methods are single points on them, and PBEsol's and RPBE's are scaled to their own volumes. This missed its check. It rests on three loose measurements of Cu's activation energy, with a mark of 25% on average. The last probably includes the energy of solution, and our mean top over the element is 58% under it. We found no value that we could use for amorphous Ta–N, Ta–Si–N, Ti–Si–N, W–N or a carbide. In 32 scored cases in metallic glasses the same barrier was on average 53% off, and too low in all. So these single hops' barriers and rates shouldn't be taken for those of long-range diffusion. No solution energy was checked. Sites differ, so in nitrides and carbides a case's mean solution energy has a standard error of about 0.24 eV (34% of its typical size), and its mean barrier one of 0.23 eV (18%). In other hosts those are 0.16 eV (26%) and 0.18 eV (16%)."], "members": [{"member": "amorphous Ta₄N", "note": "In 1 of 6 places it took a host atom's site. Its record has doubts on 1 of 6 places.", "RPBE": -0.29}, {"member": "amorphous Ta₂N", "note": "Its record has doubts on 4 of 6 places.", "r²SCAN": -0.52, "PBEsol": -0.74, "RPBE": -0.4}, {"member": "amorphous Ta₄N₅", "note": "Its record has doubts on 3 of 6 places.", "PBEsol": -0.48, "RPBE": 0.02}]}, {"quantity": "the mean barrier of the lowest single hop that was found from where it came to rest, in eV", "methods_and_checks": ["Plane-wave PAW DFT, on paths that a learned potential proposed, in cells of 100 to 120 atoms that learned potentials quenched. The other methods are single points on them, and PBEsol's and RPBE's are scaled to their own volumes. This missed its check. It rests on three loose measurements of Cu's activation energy, with a mark of 25% on average. The last probably includes the energy of solution, and our mean top over the element is 58% under it. We found no value that we could use for amorphous Ta–N, Ta–Si–N, Ti–Si–N, W–N or a carbide. In 32 scored cases in metallic glasses the same barrier was on average 53% off, and too low in all. So these single hops' barriers and rates shouldn't be taken for those of long-range diffusion. No solution energy was checked. Sites differ, so in nitrides and carbides a case's mean solution energy has a standard error of about 0.24 eV (34% of its typical size), and its mean barrier one of 0.23 eV (18%). In other hosts those are 0.16 eV (26%) and 0.18 eV (16%)."], "members": [{"member": "amorphous Ta₄N", "note": "In 1 of 6 places it took a host atom's site. Its record has doubts on 1 of 6 places.", "r²SCAN": 2.26, "PBEsol": 2.25, "RPBE": 2.14}, {"member": "amorphous Ta₂N", "note": "Its record has doubts on 4 of 6 places.", "r²SCAN": 1.81, "PBEsol": 1.88, "RPBE": 1.66}, {"member": "amorphous Ta₄N₅", "note": "Its record has doubts on 3 of 6 places.", "r²SCAN": 1.21, "PBEsol": 1.08, "RPBE": 1.01}], "agreement": {"margin": 0.05, "all methods": {"on_each_member's_sign": {"agree": 3, "disagree": 0}, "on_each_pair's_order": {"agree": 3, "disagree": 0}}, "PBEsol against r²SCAN": {"on_each_member's_sign": {"agree": 3, "disagree": 0}, "on_each_pair's_order": {"agree": 3, "disagree": 0}, "mean_difference": -0.0233, "mean_absolute_difference_as_percent_of_the_mean_size": 4.0, "mean_absolute_difference_in_changes_between_members_as_percent_of_their_mean_size": 19.0}, "RPBE against r²SCAN": {"on_each_member's_sign": {"agree": 3, "disagree": 0}, "on_each_pair's_order": {"agree": 3, "disagree": 0}, "mean_difference": -0.157, "mean_absolute_difference_as_percent_of_the_mean_size": 8.9, "mean_absolute_difference_in_changes_between_members_as_percent_of_their_mean_size": 7.6}}}, {"quantity": "the mean energy at that hop's top, against the guest's element, in eV", "methods_and_checks": ["Plane-wave PAW DFT, on paths that a learned potential proposed, in cells of 100 to 120 atoms that learned potentials quenched. The other methods are single points on them, and PBEsol's and RPBE's are scaled to their own volumes. This missed its check. It rests on three loose measurements of Cu's activation energy, with a mark of 25% on average. The last probably includes the energy of solution, and our mean top over the element is 58% under it. We found no value that we could use for amorphous Ta–N, Ta–Si–N, Ti–Si–N, W–N or a carbide. In 32 scored cases in metallic glasses the same barrier was on average 53% off, and too low in all. So these single hops' barriers and rates shouldn't be taken for those of long-range diffusion. No solution energy was checked. Sites differ, so in nitrides and carbides a case's mean solution energy has a standard error of about 0.24 eV (34% of its typical size), and its mean barrier one of 0.23 eV (18%). In other hosts those are 0.16 eV (26%) and 0.18 eV (16%)."], "members": [{"member": "amorphous Ta₄N", "note": "In 1 of 6 places it took a host atom's site. Its record has doubts on 1 of 6 places.", "r²SCAN": 1.9, "PBEsol": 1.89, "RPBE": 1.85}, {"member": "amorphous Ta₂N", "note": "Its record has doubts on 4 of 6 places.", "r²SCAN": 1.29, "PBEsol": 1.14, "RPBE": 1.27}, {"member": "amorphous Ta₄N₅", "note": "Its record has doubts on 3 of 6 places.", "r²SCAN": 0.84, "PBEsol": 0.6, "RPBE": 1.02}], "agreement": {"margin": 0.05, "all methods": {"on_each_member's_sign": {"agree": 3, "disagree": 0}, "on_each_pair's_order": {"agree": 3, "disagree": 0}}, "PBEsol against r²SCAN": {"on_each_member's_sign": {"agree": 3, "disagree": 0}, "on_each_pair's_order": {"agree": 3, "disagree": 0}, "mean_difference": -0.133, "mean_absolute_difference_as_percent_of_the_mean_size": 9.9, "mean_absolute_difference_in_changes_between_members_as_percent_of_their_mean_size": 21.7}, "RPBE against r²SCAN": {"on_each_member's_sign": {"agree": 3, "disagree": 0}, "on_each_pair's_order": {"agree": 3, "disagree": 0}, "mean_difference": 0.0367, "mean_absolute_difference_as_percent_of_the_mean_size": 6.2, "mean_absolute_difference_in_changes_between_members_as_percent_of_their_mean_size": 21.7}}}]}